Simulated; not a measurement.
{"material": "amorphous Sb₃₁Ge₈Te₃₁Se₃₀", "family": "selector and phase-change alloys", "design": {"base": "Te", "second": "Ge", "second_percent": 8, "third": "Se", "third_percent": 30, "fourth": "Sb", "fourth_percent": 31}, "nominal_atomic_percent": {"Ge": 8.0, "Sb": 31.0, "Se": 30.0, "Te": 31.0}, "method": "One cell of this glass, which learned potentials quenched from the melt and DFT then relaxed. One cell's values scatter about the glass's. The melts were cooled under a load, which was chosen to bring six trial glasses near their measured densities. So fast a quench leaves more disorder than a real glass has, and the composition may really crystallise or unmix. VASP then calculated the cells in r²SCAN+rVV10 at one k-point, without spin. A cell counts as relaxed if no force is over 0.15 eV/Å. A learned potential proposes how the ions follow a strain or a field, and directions in which it slides are pinned. That can leave one cell's modulus a fifth too high. The moduli are Voigt's averages, an upper bound. Neighbours are counted within 0.4 Å of the sum of their covalent radii but not across four-membered rings, and their means are over the atoms. The mean bond length averages each kind of bond's median. The formation energy is from the elements' crystals and molecules, whose runs had their own cutoff and k-meshes, with no correction. The electrons' responses are plain r²SCAN's. The spectrum is of independent electrons on a finer mesh, with the empty bands raised by HSE06's shift. Tauc's line is fitted where α is 100,000 to 400,000 per cm. The index is at 1550 nm, from that spectrum alone. The index leaves out the defects' absorption, below the Tauc gap or under 0.25 eV in r²SCAN. A nearly gapless cell's index can be a fifth from the others'.", "check_against_measurements": {"summary": "Against measurements on chalcogenide films and glasses, this method's mean error, and its root-mean-square error in a change, were: density 3% low and 4% (32 cases, and 1 with no value); Young's modulus 14% low and 20% (32 cases); index 7% high and 11% (18 cases); dielectric constant κ 4% high and 24% (8 cases, and 2 with no value); Tauc gap 22% low and 29% (27 cases). Over amorphous materials of all sorts, they were 1% high and 2% for 50 bond lengths, and 1% high and 13% for 53 coordination numbers. Between like materials the Tauc gap did no better than predicting no change. There were too few cases to judge dielectric constant κ. No formation energy or thermal conductivity was compared.", "properties": {"density": {"bar": "met", "least_change_taken_as_resolved": "10%"}, "Young's modulus": {"bar": "missed, with an error in a change of 20%, against a bar of 13% and 44% for predicting no change", "least_change_taken_as_resolved": "22%"}, "refractive index": {"bar": "missed, with an error in a change of 11%, against a bar of 3.5% and 22% for predicting no change", "least_change_taken_as_resolved": "13%"}, "mean bond length": {"bar": "missed, with an error in a change of 2.7% among films, against a bar of 2% and 22% for predicting no change", "least_change_taken_as_resolved": "4%"}, "mean coordination number": {"bar": "missed, with an error in a change of 13% (15% among films), against a bar of 10% and 69% for predicting no change", "least_change_taken_as_resolved": "17%"}}, "failed": {"Tauc gap, between like materials": "an error in a change of 29%, against a bar of 9% and 24% for predicting no change"}}, "atoms_in_the_cell": {"Ge": 8, "Sb": 30, "Se": 29, "Te": 30}, "density_g_per_cm3": 5.354, "youngs_modulus_gpa": 18.12, "mean_coordination": 2.742, "mean_bond_length_angstrom": 2.735, "formation_energy_ev_per_atom": -0.086, "static_dielectric_constant": 30.406, "refractive_index": 4.029, "tauc_gap_ev": 0.909, "bulk_modulus_gpa": 15.19, "shear_modulus_gpa": 6.963, "electronic_dielectric_constant": 13.472, "hse06_gap_between_levels_at_gamma_ev": 1.022, "failures": [], "structure_from_the_learned_potential": {"cubic_cell_side_angstrom": 14.636, "positions_angstrom": {"Ge": [[12.989, 6.381, 11.408], [6.472, 11.429, 8.57], [7.638, 13.697, 6.74], [2.732, 5.257, 5.342], [10.787, 1.742, 11.689], [7.353, 13.144, 2.971], [13.944, 5.861, 4.588], [4.997, 8.983, 11.206]], "Sb": [[5.807, 0.866, 9.558], [11.385, 5.504, 8.271], [4.785, 0.22, 1.53], [0.054, 6.072, 14.513], [3.117, 4.612, 2.701], [10.485, 11.869, 14.236], [12.316, 12.987, 10.614], [7.187, 3.077, 12.115], [12.74, 2.488, 9.309], [12.247, 9.69, 11.766], [0.096, 12.548, 6.872], [10.516, 3.652, 2.14], [2.04, 2.74, 8.87], [2.697, 13.01, 13.453], [9.325, 6.39, 4.977], [2.024, 2.508, 13.887], [2.631, 9.463, 3.832], [1.785, 1.456, 5.305], [9.182, 8.738, 7.678], [4.14, 6.494, 14.06], [2.709, 12.887, 9.476], [6.921, 3.059, 2.807], [14.041, 11.69, 2.397], [11.142, 11.483, 5.372], [8.215, 7.505, 13.419], [12.395, 0.823, 0.14], [5.583, 10.263, 0.616], [1.035, 9.216, 9.199], [4.404, 8.163, 7.046], [13.763, 14.403, 3.301]], "Se": [[11.511, 3.352, 6.692], [3.426, 1.193, 7.372], [3.744, 2.145, 3.775], [5.549, 12.514, 6.66], [1.142, 4.257, 6.83], [6.764, 9.053, 8.685], [13.982, 5.368, 9.498], [7.368, 0.523, 11.621], [5.649, 3.422, 10.022], [13.161, 1.903, 11.864], [12.485, 5.173, 13.383], [9.696, 3.765, 11.157], [8.682, 12.279, 8.384], [11.027, 7.598, 10.667], [5.065, 13.078, 3.533], [8.572, 6.203, 7.762], [11.242, 0.301, 2.364], [1.241, 11.234, 10.874], [9.119, 3.028, 4.218], [14.483, 8.105, 12.086], [8.709, 8.946, 5.118], [7.57, 0.365, 1.511], [8.14, 4.075, 0.783], [11.309, 9.372, 14.186], [10.144, 11.832, 11.524], [10.026, 0.712, 13.655], [0.065, 1.068, 8.416], [8.942, 13.595, 4.749], [5.22, 13.053, 14.179]], "Te": [[5.149, 5.161, 6.48], [7.325, 10.156, 12.936], [8.048, 10.883, 2.026], [12.448, 11.139, 8.519], [1.864, 13.346, 4.649], [2.258, 7.427, 1.89], [12.42, 14.064, 5.805], [13.243, 12.781, 14.144], [10.398, 6.575, 2.106], [1.747, 14.516, 0.983], [0.518, 3.71, 1.642], [13.89, 10.449, 5.18], [10.66, 0.346, 9.405], [2.722, 10.709, 7.367], [5.159, 12.086, 10.71], [12.084, 7.209, 6.131], [1.974, 5.122, 12.433], [6.127, 6.363, 11.833], [3.262, 9.134, 13.296], [12.707, 3.469, 4.374], [13.104, 7.249, 2.44], [5.308, 9.326, 4.337], [2.856, 0.51, 11.573], [3.139, 7.33, 9.662], [1.762, 7.661, 5.916], [7.558, 1.526, 7.388], [4.69, 3.056, 14.53], [6.65, 7.53, 1.148], [11.339, 10.959, 2.581], [6.199, 5.801, 3.943]]}}, "structure_relaxed_by_dft": {"cubic_cell_side_angstrom": 14.752, "positions_angstrom": {"Ge": [[13.093, 6.566, 11.39], [6.535, 11.326, 8.669], [7.642, 13.599, 6.785], [2.48, 5.206, 5.292], [10.993, 1.696, 11.886], [7.479, 13.403, 3.036], [13.977, 6.007, 4.367], [5.159, 9.118, 11.434]], "Sb": [[5.893, 0.852, 9.672], [11.328, 5.77, 8.224], [4.966, 0.332, 1.51], [0.118, 5.956, 14.336], [3.025, 4.508, 2.648], [10.733, 12.15, 14.484], [12.748, 13.314, 10.641], [7.356, 3.01, 12.247], [12.705, 2.753, 9.411], [12.455, 9.937, 12.002], [0.213, 12.626, 6.914], [10.71, 3.869, 2.056], [1.894, 2.836, 8.718], [2.776, 13.058, 13.725], [9.243, 6.584, 4.799], [2.267, 2.458, 13.947], [2.4, 9.467, 3.679], [1.722, 1.274, 5.272], [9.14, 8.749, 7.638], [4.143, 6.408, 14.106], [2.776, 12.859, 9.664], [7.108, 3.17, 3.153], [14.213, 11.925, 2.591], [11.193, 11.602, 5.453], [8.222, 7.512, 13.708], [12.482, 1.005, 0.185], [5.689, 10.346, 0.745], [0.944, 9.249, 9.344], [4.284, 8.036, 7.16], [13.678, 14.662, 3.44]], "Se": [[11.448, 3.427, 7.21], [3.296, 1.123, 7.396], [3.691, 2.14, 3.802], [5.636, 12.281, 6.654], [0.826, 4.095, 6.646], [6.824, 8.952, 8.905], [13.964, 5.582, 9.4], [7.544, 0.475, 11.641], [5.863, 3.413, 10.125], [13.323, 1.56, 12.21], [12.66, 5.088, 13.208], [9.914, 3.739, 11.327], [8.726, 12.279, 8.494], [11.171, 7.936, 10.876], [5.267, 13.519, 3.777], [8.557, 6.167, 7.499], [11.284, 0.294, 2.487], [1.374, 11.175, 11.073], [9.472, 3.374, 4.311], [14.713, 8.072, 12.248], [8.563, 9.171, 5.151], [7.77, 0.487, 1.57], [8.031, 4.297, 1.063], [11.358, 9.604, 14.347], [10.63, 12.057, 11.698], [10.102, 0.735, 13.856], [14.615, 1.217, 8.459], [9.061, 13.758, 4.86], [5.307, 13.356, 14.238]], "Te": [[4.832, 5.06, 6.613], [7.399, 10.135, 13.021], [8.172, 11.142, 2.028], [12.729, 11.25, 8.733], [2.014, 13.281, 4.687], [1.98, 7.384, 1.824], [12.544, 14.133, 5.968], [13.48, 13.065, 14.501], [10.646, 6.737, 1.972], [1.904, 14.716, 1.057], [0.572, 3.499, 1.397], [13.941, 10.542, 5.306], [10.842, 0.386, 9.551], [2.587, 10.644, 7.432], [5.255, 12.089, 10.846], [11.954, 7.304, 5.843], [2.189, 4.99, 12.354], [6.228, 6.327, 12.075], [3.346, 9.076, 13.474], [12.993, 3.635, 3.966], [13.448, 7.355, 2.067], [5.09, 9.547, 3.872], [2.413, 0.228, 11.64], [3.13, 7.317, 9.656], [1.718, 7.673, 5.898], [7.54, 1.332, 7.417], [4.956, 3.02, 14.643], [6.587, 7.682, 1.316], [11.495, 11.084, 2.692], [6.001, 5.81, 4.174]]}}, "run_times": ["melt and quench on a learned NEP in LAMMPS, and an anneal on PET-MAD-S 1.6, 6 runs (97 to 103 atoms): 712 to 796 s each on 4 vCPUs (Intel Xeon).", "r²SCAN+rVV10 relaxation in VASP, 6 runs (97 to 103 atoms): 433 to 1,764 s each on 16 vCPUs (AMD EPYC, Intel Xeon).", "r²SCAN response to a field in VASP, 3 runs (97 to 103 atoms): 1,430 to 3,193 s each on 16 vCPUs (AMD EPYC, Intel Xeon).", "r²SCAN+rVV10 force constants in VASP, 3 runs (97 to 103 atoms): 511 to 898 s each on 16 vCPUs (AMD EPYC, Intel Xeon).", "r²SCAN+rVV10 elastic constants in VASP, 6 runs (97 to 103 atoms): 953 to 1,574 s each on 16 vCPUs (AMD EPYC, Intel Xeon).", "HSE06 levels in VASP, 4 runs (97 to 103 atoms): 169 to 323 s each on 16 vCPUs (AMD EPYC, Intel Xeon).", "r²SCAN optical spectrum in VASP, 4 runs (97 to 103 atoms): 345 to 745 s each on 16 vCPUs (Intel Xeon).", "r²SCAN response to a field in VASP, with no result: 137 s on 16 vCPUs (AMD EPYC)."]}